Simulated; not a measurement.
{"formula": "NbCo3", "space_group": "P6_3mc", "property": "magnetic order and moments", "units": {"net spin moment": "μB per formula unit", "spin moment of Nb": "μB", "spin moment of Co": "μB"}, "notes": ["An atom's calculated moment is the spin within a sphere whose radius is about 0.4 of its shortest bond. That isn't what is measured: in an ionic crystal it leaves out part of the ion's spin, a tenth in one test. So no difference from a measured moment is worked out.", "A ground state's magnetic order is among collinear orders.", "A ground state's net spin moment is of the spins alone.", "A ground state's spin moment of Nb is of the spin within an atomic sphere.", "A ground state's spin moment of Co is of the spin within an atomic sphere.", "A hybrid's magnetic order is among a few collinear orders from r²SCAN's search.", "The starting structure is a calculated one from the Materials Project, with 24 atoms in the primitive cell.", "The real crystal is a Laves phase of the MgNi₂ type, with Co on a quarter of the Nb sites. This is an ordered model of it.", "Each ground state has the lowest of a few collinear magnetic orders, which needn't be the real crystal's.", "A method without structure_from relaxed the crystal itself. Its time sums all of its runs on this crystal, with any search of magnetic orders. A method with structure_from starts from that ground state, whose runs its time leaves out, and so does one with relaxed_again_from, which then relaxes the crystal by its own method. Runs on elements and free atoms, which many crystals share, are mostly left out too. Machines differ, so like runs' times can differ severalfold. K-points are counted before symmetry."], "calculated": {"the local density approximation": [{"method": "LDA", "program": "our DFT code", "values": {"magnetic order": "ferromagnetic", "net spin moment": 1.2, "spin moment of Nb": 0.1, "spin moment of Co": 1.1}, "vCPU_hours": 86, "longest_run": "Our DFT code, LDA single point (24 atoms, 192 k-points, spin-polarised, light settings): 19 min on 4 vCPUs (Intel Xeon)"}], "GGAs": [{"method": "AM05", "program": "VASP 6.6.1", "qualified_as": {"magnetic order": "undecided"}, "values": {"magnetic order": "ferromagnetic", "net spin moment": 1.79, "spin moment of Nb": 0.17, "spin moment of Co": 1.33}}, {"method": "BLYP", "program": "our DFT code", "qualified_as": {"magnetic order": "undecided"}, "values": {"magnetic order": "ferromagnetic", "net spin moment": 2.24, "spin moment of Nb": 0.25, "spin moment of Co": 1.4}, "vCPU_hours": 285, "longest_run": "Our DFT code, BLYP single point, with its SCF unconverged (48 atoms, 128 k-points, spin-polarised, light settings): 67 min on 16 vCPUs (AMD EPYC)"}, {"method": "PBE", "program": "VASP 6.6.1", "qualified_as": {"magnetic order": "undecided"}, "values": {"magnetic order": "ferromagnetic", "net spin moment": 2.23, "spin moment of Nb": 0.26, "spin moment of Co": 1.43}}, {"method": "PBE", "program": "our DFT code", "qualified_as": {"magnetic order": "undecided"}, "values": {"magnetic order": "ferromagnetic", "net spin moment": 2.25, "spin moment of Nb": 0.26, "spin moment of Co": 1.44}, "vCPU_hours": 262, "longest_run": "Our DFT code, PBE single point (48 atoms, 128 k-points, spin-polarised, light settings): 69 min on 32 vCPUs (Intel Xeon)"}, {"method": "PBEsol", "program": "our DFT code", "qualified_as": {"magnetic order": "undecided"}, "values": {"magnetic order": "ferromagnetic", "net spin moment": 1.81, "spin moment of Nb": 0.18, "spin moment of Co": 1.33}, "vCPU_hours": 116, "longest_run": "Our DFT code, PBEsol single point (24 atoms, 192 k-points, spin-polarised, light settings): 21 min on 16 vCPUs (Intel Xeon)"}, {"method": "PBEsol", "program": "VASP 6.6.1", "qualified_as": {"magnetic order": "undecided"}, "values": {"magnetic order": "ferromagnetic", "net spin moment": 1.81, "spin moment of Nb": 0.18, "spin moment of Co": 1.33}}, {"method": "revPBE", "program": "our DFT code", "qualified_as": {"magnetic order": "undecided"}, "values": {"magnetic order": "ferromagnetic", "net spin moment": 2.69, "spin moment of Nb": 0.34, "spin moment of Co": 1.51}, "vCPU_hours": 264, "longest_run": "Our DFT code, revPBE single point (48 atoms, 128 k-points, spin-polarised, light settings): 2.5 h on 16 vCPUs (AMD EPYC)"}, {"method": "RPBE", "program": "our DFT code", "values": {"magnetic order": "ferromagnetic", "net spin moment": 2.82, "spin moment of Nb": 0.36, "spin moment of Co": 1.53}, "vCPU_hours": 63, "longest_run": "Our DFT code, RPBE single point (48 atoms, 128 k-points, spin-polarised, light settings): 58 min on 32 vCPUs (Intel Xeon)"}], "GGAs with dispersion forces": [{"method": "BEEF-vdW", "program": "VASP 6.6.1", "qualified_as": {"magnetic order": "undecided"}, "values": {"magnetic order": "ferromagnetic", "net spin moment": 3.18, "spin moment of Nb": 0.36, "spin moment of Co": 1.56}}, {"method": "optB86b-vdW", "program": "VASP 6.6.1", "qualified_as": {"magnetic order": "undecided"}, "values": {"magnetic order": "ferromagnetic", "net spin moment": 1.93, "spin moment of Nb": 0.21, "spin moment of Co": 1.37}}, {"method": "optB88-vdW", "program": "VASP 6.6.1", "qualified_as": {"magnetic order": "undecided"}, "values": {"magnetic order": "ferromagnetic", "net spin moment": 1.91, "spin moment of Nb": 0.21, "spin moment of Co": 1.36}}, {"method": "PBE+D3", "program": "our DFT code", "qualified_as": {"magnetic order": "undecided"}, "values": {"magnetic order": "ferromagnetic", "net spin moment": 1.93, "spin moment of Nb": 0.21, "spin moment of Co": 1.38}, "vCPU_hours": 173, "longest_run": "Our DFT code, PBE+D3 single point (24 atoms, 192 k-points, spin-polarised, light settings): 32 min on 16 vCPUs (Intel Xeon)"}, {"method": "rev-vdW-DF2", "program": "VASP 6.6.1", "qualified_as": {"magnetic order": "undecided"}, "values": {"magnetic order": "ferromagnetic", "net spin moment": 1.89, "spin moment of Nb": 0.2, "spin moment of Co": 1.36}}, {"method": "revPBE+D3", "program": "our DFT code", "qualified_as": {"magnetic order": "undecided"}, "values": {"magnetic order": "ferromagnetic", "net spin moment": 1.94, "spin moment of Nb": 0.22, "spin moment of Co": 1.4}, "vCPU_hours": 179, "longest_run": "Our DFT code, revPBE+D3 single point, with its SCF unconverged (24 atoms, 192 k-points, spin-polarised, light settings): 28 min on 16 vCPUs (Intel Xeon)"}, {"method": "rVV10", "program": "VASP 6.6.1", "qualified_as": {"magnetic order": "undecided"}, "values": {"magnetic order": "ferromagnetic", "net spin moment": 2.04, "spin moment of Nb": 0.23, "spin moment of Co": 1.39}}, {"method": "vdW-DF-cx", "program": "VASP 6.6.1", "qualified_as": {"magnetic order": "undecided"}, "values": {"magnetic order": "ferromagnetic", "net spin moment": 1.87, "spin moment of Nb": 0.19, "spin moment of Co": 1.36}}, {"method": "vdW-DF2", "program": "VASP 6.6.1", "qualified_as": {"magnetic order": "undecided"}, "values": {"magnetic order": "ferromagnetic", "net spin moment": 2.32, "spin moment of Nb": 0.27, "spin moment of Co": 1.42}}, {"method": "vdW-DF3-opt2", "program": "VASP 6.6.1", "qualified_as": {"magnetic order": "undecided"}, "values": {"magnetic order": "ferromagnetic", "net spin moment": 1.86, "spin moment of Nb": 0.19, "spin moment of Co": 1.35}}], "meta-GGAs": [{"method": "LAK", "program": "VASP 6.6.1", "values": {"magnetic order": "ferromagnetic", "net spin moment": 5.98, "spin moment of Nb": 0.58, "spin moment of Co": 2.15}}, {"method": "revTPSS", "program": "VASP 6.6.1", "qualified_as": {"magnetic order": "undecided"}, "values": {"magnetic order": "ferromagnetic", "net spin moment": 2.45, "spin moment of Nb": 0.26, "spin moment of Co": 1.46}}, {"method": "r²SCAN", "program": "our DFT code", "notes": ["In our tests r²SCAN made most magnetic metals' net moments too large, a few by over half. A weak moment can be several times too large, and even a large one may not be real."], "values": {"magnetic order": "ferromagnetic", "net spin moment": 4.92, "spin moment of Nb": 0.3, "spin moment of Co": 1.82}, "vCPU_hours": 59, "longest_run": "Our DFT code, r²SCAN single point (48 atoms, 128 k-points, spin-polarised, light settings): 48 min on 32 vCPUs (Intel Xeon)"}, {"method": "r²SCAN", "program": "VASP 6.6.1", "qualified_as": {"magnetic order": "undecided"}, "notes": ["In our tests r²SCAN made most magnetic metals' net moments too large, a few by over half. A weak moment can be several times too large, and even a large one may not be real."], "values": {"magnetic order": "ferromagnetic", "net spin moment": 4.96, "spin moment of Nb": 0.32, "spin moment of Co": 1.83}}, {"method": "r²SCAN+D3", "program": "our DFT code", "notes": ["In our tests, without D3, r²SCAN made most magnetic metals' net moments too large, a few by over half. A weak moment can be several times too large, and even a large one may not be real."], "values": {"magnetic order": "ferromagnetic", "net spin moment": 4.7, "spin moment of Nb": 0.31, "spin moment of Co": 1.79}, "vCPU_hours": 70, "longest_run": "Our DFT code, r²SCAN+D3 single point (48 atoms, 128 k-points, spin-polarised, light settings): 32 min on 32 vCPUs (AMD EPYC)"}, {"method": "r²SCAN+D4", "program": "our DFT code", "notes": ["In our tests, without D4, r²SCAN made most magnetic metals' net moments too large, a few by over half. A weak moment can be several times too large, and even a large one may not be real."], "values": {"magnetic order": "ferromagnetic", "net spin moment": 4.81, "spin moment of Nb": 0.3, "spin moment of Co": 1.81}, "vCPU_hours": 61, "longest_run": "Our DFT code, r²SCAN+D4 single point (48 atoms, 128 k-points, spin-polarised, light settings): 21 min on 32 vCPUs (AMD EPYC)"}, {"method": "r²SCAN+rVV10", "program": "our DFT code", "notes": ["In our tests, without rVV10, r²SCAN made most magnetic metals' net moments too large, a few by over half. A weak moment can be several times too large, and even a large one may not be real."], "values": {"magnetic order": "ferromagnetic", "net spin moment": 4.78, "spin moment of Nb": 0.3, "spin moment of Co": 1.8}, "vCPU_hours": 104, "longest_run": "Our DFT code, r²SCAN+rVV10 single point (48 atoms, 128 k-points, spin-polarised, light settings): 42 min on 32 vCPUs (AMD EPYC)"}], "hybrid functionals": [{"method": "B3LYP", "program": "our DFT code", "qualified_as": {"magnetic order": "its energy against the other sort of order wasn't established"}, "values": {"magnetic order": "ferrimagnetic", "net spin moment": 5.0, "spin moment of Nb": 0.52, "spin moment of Co": 1.99}, "vCPU_hours": 139, "longest_run": "Our DFT code, B3LYP relaxation (24 atoms, 32 k-points, spin-polarised, 6 steps): 50 min on 32 vCPUs (AMD EPYC)"}, {"method": "HSE06", "program": "our DFT code", "qualified_as": {"magnetic order": "its energy against the other sort of order wasn't established"}, "values": {"magnetic order": "ferromagnetic", "net spin moment": 6.04, "spin moment of Nb": 0.44, "spin moment of Co": 2.14}, "vCPU_hours": 198, "longest_run": "Our DFT code, HSE06 relaxation (48 atoms, 16 k-points, spin-polarised, 8 steps): 2.6 h on 32 vCPUs (AMD EPYC)"}, {"method": "HSE06+D3", "program": "our DFT code", "qualified_as": {"magnetic order": "its energy against the other sort of order wasn't established"}, "values": {"magnetic order": "ferromagnetic", "net spin moment": 5.93, "spin moment of Nb": 0.5, "spin moment of Co": 2.11}, "vCPU_hours": 211, "longest_run": "Our DFT code, HSE06+D3 relaxation (24 atoms, 54 k-points, spin-polarised, 6 steps): 72 min on 32 vCPUs (Intel Xeon)"}, {"method": "HSEsol", "program": "our DFT code", "qualified_as": {"magnetic order": "its energy against the other sort of order wasn't established"}, "values": {"magnetic order": "ferromagnetic", "net spin moment": 6.16, "spin moment of Nb": 0.5, "spin moment of Co": 2.24}, "vCPU_hours": 267, "longest_run": "Our DFT code, HSEsol relaxation (48 atoms, 16 k-points, spin-polarised, 6 steps): 2.2 h on 32 vCPUs (Intel Xeon)"}, {"method": "PBE0", "program": "our DFT code", "qualified_as": {"magnetic order": "its energy against the other sort of order wasn't established", "net spin moment": "in its own antiferromagnetic order"}, "values": {"magnetic order": "antiferromagnetic", "net spin moment": 0.0, "spin moment of Nb": 0.53, "spin moment of Co": 2.16}, "vCPU_hours": 400, "longest_run": "Our DFT code, PBE0 relaxation (48 atoms, 16 k-points, spin-polarised, 7 steps): 5.7 h on 32 vCPUs (AMD EPYC)", "notes_on_the_results": {"notes": ["Its relaxed structure has space group P3m1."]}}, {"method": "r²SCAN0", "program": "our DFT code", "qualified_as": {"magnetic order": "its energy against the other sort of order wasn't established"}, "values": {"magnetic order": "ferromagnetic", "net spin moment": 6.04, "spin moment of Nb": 0.41, "spin moment of Co": 2.22}, "vCPU_hours": 489, "longest_run": "Our DFT code, r²SCAN0 relaxation (48 atoms, 16 k-points, spin-polarised, 7 steps): 4.2 h on 32 vCPUs (AMD EPYC)"}, {"method": "r²SCANh", "program": "our DFT code", "qualified_as": {"magnetic order": "its energy against the other sort of order wasn't established"}, "values": {"magnetic order": "ferromagnetic", "net spin moment": 5.77, "spin moment of Nb": 0.49, "spin moment of Co": 2.09}, "vCPU_hours": 304, "longest_run": "Our DFT code, r²SCANh relaxation (48 atoms, 16 k-points, spin-polarised, 8 steps): 4.4 h on 32 vCPUs (AMD EPYC)"}]}, "without_a_value": [{"methods": ["r²SCAN in ABINIT", "MS2 in VASP", "r²SCAN-L in VASP"], "why": "It gave no result. It was stopped before it finished."}, {"methods": ["PBE+U in our DFT code"], "why": "Our set-up doesn't run it: PBE+U's Hubbard U and elements' energies were fitted to oxides, and don't hold in an alloy."}, {"methods": ["SCAN in VASP"], "why": "Our set-up doesn't run it."}, {"methods": ["OFR2 in VASP"], "why": "It gave no result. The electrons did not reach self-consistency."}]}